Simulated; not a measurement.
{"formula": "Sr2Ir3Zn2", "space_group": "C2/m", "property": "electric field gradients and quadrupole couplings", "method": {"name": "r²SCAN", "program": "dft", "known_error": "These runs use the DFT code's usual PAW data, as the ground state did."}, "notes": ["The gradients are for atoms at rest. Vzz is the tensor's principal value of largest size. A coupling is the size of eQVzz/h, for the isotope's tabulated quadrupole moment Q (Stone, IAEA, INDC(NDS)-0833, 2021). A site's number counts its element's sites in the structure's order.", "Spin–orbit coupling is left out, which can move the gradients at and beside Ir. In our tests it moved some heavy elements' by next to nothing, and Bi's in Bi₂Se₃ by over half.", "The gradients are those of the magnetic state, whose order, uneven filling of the orbitals or slight distortion can give a site a gradient or an asymmetry that the structure's symmetry forbids. Where it makes a site's atoms differ, the largest is given. An NQR line leaves out the hyperfine field of that order, which would split it."], "caution": "Some of these results are doubtful; see the notes after them.", "values": {"sites": {"Sr": {"Vzz_1e21_V_per_m2": 7.62, "asymmetry": 0.47, "isotope": "87Sr", "quadrupole_coupling_size_MHz": 56.2, "highest_NQR_line_MHz": 9.2}, "Ir1": {"Vzz_1e21_V_per_m2": -27.0, "asymmetry": 0.37, "Vzz_axis": "towards a neighbouring Ir", "isotope": "191Ir", "quadrupole_coupling_size_MHz": 534, "highest_NQR_line_MHz": 273}, "Ir2": {"Vzz_1e21_V_per_m2": 10.2, "asymmetry": 0.85, "Vzz_axis": "at 32° to its shortest bond (to Ir)", "isotope": "191Ir", "quadrupole_coupling_size_MHz": 202, "highest_NQR_line_MHz": 112}, "Zn": {"Vzz_1e21_V_per_m2": 5.58, "asymmetry": 0.98, "isotope": "67Zn", "quadrupole_coupling_size_MHz": 16.5, "highest_NQR_line_MHz": 4.37}}}, "structure": {"cell": {"a": 10.832, "b": 4.432, "c": 6.884, "beta": 121.22}, "sites": [["Sr", "4i", 0.3334, 0, 0.2211], ["Ir", "2a", 0, 0, 0], ["Ir", "4i", 0.0757, 0, 0.4162], ["Zn", "4i", 0.3621, 0, 0.7308]], "relaxed_in": "r²SCAN", "starting_structure": "a calculated one from the Alexandria database"}, "ground_state": {"method": "r²SCAN", "program": "dft", "energy_above_hull_meV_per_atom": 106, "magnetic_order": "antiferromagnetic", "kind_of_order_is_decided_in_this_method": false}, "notes_on_the_results": {"notes": ["By Löwdin's projections in the DFT code, Ir1's d orbitals hold 8.16 electrons, and dxy + dx²−y² − (dxz + dyz)/2 − dz² is +0.43, with z along the axis of Vzz; Ir2's d orbitals hold 8.15 electrons, and dxy + dx²−y² − (dxz + dyz)/2 − dz² is +0.11, with z along the axis of Vzz. These counts move charge from anions to cations, so they compare only between sites with like neighbours, and to about 0.03 electron. A positive imbalance makes Vzz more positive, but uneven p orbitals, which aren't counted, often outweigh it.", "The gradient at Ir1 and Ir2 is less sure than the known error says.", "At Sr and Zn, a coarser mesh of k-points may change the gradient by up to a quarter, or by 0.04 × 10²¹ V/m² where it is small.", "Where the asymmetry is near 1, Vzz's sign and axis say little.", "The remaining notes are on the crystal's structure and ground state.", "The magnetic order is undecided, since the lowest states are too close to rank with confidence. DFT often gives a metal weak moments that the real one lacks, so this one's may not be real."]}, "run_times": {"this_property": ["r²SCAN single point with electric field gradients (14 atoms, 630 k-points, spin-polarised): 1.8 min on 16 vCPUs (Intel Xeon).", "r²SCAN single point with electric field gradients on a coarser k-mesh as a check (14 atoms, 320 k-points, spin-polarised): 62 s on 16 vCPUs (Intel Xeon).", "r²SCAN single point (14 atoms, 336 k-points, spin-polarised): 1.8 min on 16 vCPUs (AMD EPYC).", "Together these used 74 vCPU-minutes."]}}